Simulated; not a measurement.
{"formula": "Ca2Au7Ga2", "space_group": "C2/m", "property": "relaxed structure and formation energy", "method": {"name": "r²SCAN", "program": "dft", "known_error": "On alloys and other crystals with few anions or none in our tests, it missed measured formation enthalpies by 0.05 eV per atom and volumes by 1.5% on average. Its competing phases and elements may have used any of our builds. Put on one zero, their energies agreed within 0.13 meV per atom in nine of ten, but about one magnetic run in fifty ended in another state."}, "notes": ["The values with spin–orbit coupling rest on a further run, with no atom moved. All the others leave it out.", "The hull is built from a list of measured and predicted phases of these elements, in the same method. Most of those were relaxed by a learned potential and then loosely by DFT, which in a few left the potential's cell as it was.", "In our tests the cohesive energies of 22 transition metals missed by 0.4 eV per atom on average, and a compound carries its elements' errors in proportion.", "The states at the Fermi level are averaged over about 0.1 eV.", "A label such as Au1 counts that element's sites, in the structure's order.", "The formation energy is relative to fcc Ca, fcc Au and α-Ga.", "Our list of phases has no other structure of this formula, so none was compared."], "structure": {"cell": {"a": 10.272, "b": 9.157, "c": 5.378, "beta": 116.48}, "sites": [["Ca", "4g", 0, 0.2465, 0], ["Au", "2c", 0, 0, 0.5], ["Au", "4i", 0.2778, 0, 0.0085], ["Au", "8j", 0.1605, 0.2569, 0.6431], ["Ga", "4i", 0.2763, 0, 0.5152]], "relaxed_in": "r²SCAN", "before_relaxation": {"source": "a calculated one from the Alexandria database", "space_group": "C2/m", "cell": {"a": 10.321, "b": 9.297, "c": 5.455, "beta": 117.06}, "sites": [["Ca", "4g", 0, 0.2382, 0], ["Au", "2c", 0, 0, 0.5], ["Au", "4i", 0.2795, 0, 0.0091], ["Au", "8j", 0.162, 0.2555, 0.6472], ["Ga", "4i", 0.2964, 0, 0.5335]]}}, "values": {"formation_energy_eV_per_atom": -0.486, "energy_above_hull_meV_per_atom": 75, "cohesive_energy_eV_per_atom": 3.56, "band_gap_eV": 0.0, "states_at_fermi_level_per_eV_per_atom": 0.34, "unenhanced_sommerfeld_coefficient_mJ_per_K2_per_mol_of_atoms": 0.8, "density_g_per_cm3": 11.72, "volume_Å3_per_atom": 20.58, "magnetic_order": "none", "formation_energy_with_spin_orbit_eV_per_atom": -0.496, "band_gap_with_spin_orbit_eV": 0.0, "states_at_fermi_level_with_spin_orbit_per_eV_per_atom": 0.34, "dimensions_of_bonding": 3, "is_polar": false, "nearest_neighbours_Å": {"Au–Ga": 2.57, "Au–Au": 2.78, "Ca–Au": 3.04}, "neighbours": {"Ca": "12 Au at 3.04 to 3.62 Å and 4 Ga (2 at 3.48 and 2 at 3.72 Å)", "Au1": "6 Au (4 at 2.78 and 2 at 2.94 Å), 2 Ga at 2.80 Å and 4 Ca at 3.51 Å [distorted icosahedron]", "Au2": "2 Ga at 2.65 and 2.73 Å, 5 Au (2 at 2.79, 1 at 2.94 and 2 at 2.96 Å) and 4 Ca (2 at 3.27 and 2 at 3.62 Å)", "Au3": "2 Ga at 2.57 and 2.86 Å, 5 Au at 2.78 to 2.96 Å and 3 Ca (1 at 3.04, 1 at 3.10 and 1 at 3.14 Å)", "Ga": "7 Au at 2.57 to 2.86 Å and 4 Ca (2 at 3.48 and 2 at 3.72 Å)"}, "lowest_mixture_of_other_formulas": [{"formula": "CaAu3Ga", "space_group": "Pa-3", "share_of_atoms": 0.682, "formation_energy_eV_per_atom": -0.614, "structure_is_from": "the Materials Project"}, {"formula": "Ca2Au9Ga3", "space_group": "C2/c", "share_of_atoms": 0.212, "formation_energy_eV_per_atom": -0.48, "structure_is_from": "Alexandria"}, {"formula": "CaAu6", "space_group": "C2/c", "share_of_atoms": 0.106, "formation_energy_eV_per_atom": -0.388, "structure_is_from": "OQMD"}], "energy_above_that_mixture_meV_per_atom": 75}, "notes_on_the_results": {"notes": ["DFT reaches this structure both by itself and after a learned potential has taken the relaxation's first steps. No distortion of lower symmetry was looked for, except any that an order of spins or orbitals brings, so the crystal may be unstable against one.", "No lower state came from starting with parallel spins."]}, "run_times": {"relaxation_and_ground_state": ["The learned potential PET-MAD, first guess at the structure, which DFT may not use (11 atoms): 12 s on 4 vCPUs (AMD EPYC).", "r²SCAN single point, 3 runs (11 atoms): from 21 s (168 k-points, light settings) to 29 s (45 k-points, spin-polarised) on 4 vCPUs, summing to 73 s.", "r²SCAN single point, 3 runs (11 atoms): from 10 s (168 k-points, spin-polarised, light settings) to 23 s (441 k-points) on 16 vCPUs, summing to 43 s.", "r²SCAN relaxation, 2 runs (11 atoms): 13 s (75 k-points, 5 steps) and 23 s (160 k-points, 6 steps) on 16 vCPUs.", "r²SCAN single point with band energies (11 atoms, 245 k-points, bands at 287 k-points): 31 s on 16 vCPUs (Intel Xeon).", "r²SCAN single point with density of states (11 atoms, 90 k-points, 720-point k-mesh for the density of states): 17 s on 16 vCPUs (AMD EPYC).", "r²SCAN+SOC single point with density of states (11 atoms, 90 k-points, 720-point k-mesh for the density of states): 65 s on 16 vCPUs (AMD EPYC).", "Together these used 57 vCPU-minutes."]}}